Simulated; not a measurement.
{"formula": "C6H11Cl2N3O10", "space_group": "P-1", "property": "band gap", "method": {"name": "HSE06, without phonons or spin–orbit coupling, but for the values that name the coupling", "program": "dft", "known_error": "In our tests on crystals of molecules or rare-gas atoms, HSE06's gap was 2 to 4.6 eV narrower than our G₀W₀'s and 3.8 narrower than one measured band gap, though 0.3 above one edge of absorption."}, "notes": ["Coordinates of k are in the reciprocal axes of the conventional cell."], "values": {"band_gap_eV": 4.7, "gap_type": "indirect", "valence_top_at": "zone-boundary point k = (0.5, 0.5, 0.5)", "conduction_bottom_at": "zone-boundary point k = (0, 0, 0.5)", "least_direct_gap_eV": 4.75, "least_direct_gap_at": "zone-boundary point k = (0.5, 0, 0)", "band_gap_with_spin_orbit_eV": 4.7}, "structure": {"cell": {"a": 7.251, "b": 8.244, "c": 10.907, "alpha": 81.34, "beta": 89.41, "gamma": 74.74}, "sites": [["C", "2i", 0.0458, 0.2158, 0.4859], ["C", "2i", 0.0911, 0.6761, 0.4533], ["C", "2i", 0.1297, 0.2983, 0.7105], ["C", "2i", 0.142, 0.3603, 0.8314], ["C", "2i", 0.2264, 0.1466, 0.5411], ["C", "2i", 0.27, 0.1886, 0.6545], ["H", "2i", 0.0096, 0.1871, 0.3972], ["H", "2i", 0.1494, 0.5661, 0.2959], ["H", "2i", 0.2372, 0.62, 0.487], ["H", "2i", 0.2078, 0.7618, 0.0164], ["H", "2i", 0.2173, 0.7281, 0.88], ["H", "2i", 0.2366, 0.3056, 0.0783], ["H", "2i", 0.2836, 0.4839, -0.0017], ["H", "2i", 0.3338, 0.0606, 0.495], ["H", "2i", 0.4121, 0.1366, 0.696], ["H", "2i", 0.4153, 0.1914, 0.8822], ["H", "2i", 0.4654, 0.3096, 0.0409], ["O", "2i", 0.0085, 0.468, 0.8641], ["O", "2i", 0.0847, 0.8905, 0.1284], ["O", "2i", 0.0891, 0.1661, 0.1628], ["O", "2i", 0.252, 0.9244, 0.3042], ["O", "2i", 0.2859, 0.6934, 0.9596], ["O", "2i", 0.2847, 0.6436, 0.7086], ["O", "2i", 0.3696, 0.9799, 0.1024], ["O", "2i", 0.3952, 0.4988, 0.2268], ["O", "2i", 0.4667, 0.3637, 0.4348], ["O", "2i", 0.5094, 0.802, 0.7273], ["N", "2i", 0.0449, 0.6384, 0.345], ["N", "2i", 0.3055, 0.2914, 0.8988], ["N", "2i", 0.3218, 0.3501, 0.0121], ["Cl", "2i", 0.1989, 0.9895, 0.1759], ["Cl", "2i", 0.4828, 0.6471, 0.6926]], "relaxed_in": "r²SCAN+rVV10", "starting_structure": "a measured one from the Crystallography Open Database"}, "ground_state": {"method": "r²SCAN+rVV10", "program": "dft", "energy_above_hull_meV_per_atom": 677, "band_gap_eV": 3.52, "magnetic_order": "none"}, "notes_on_the_results": {"notes": ["Spin–orbit coupling doesn't change the gap in r²SCAN on this structure, and so is taken not to change HSE06's."]}, "run_times": {"this_property": ["HSE06 single point with band energies (64 atoms, 8 k-points, bands at 5 k-points): 54 s on 16 vCPUs (Intel Xeon).", "r²SCAN single point, 2 runs (64 atoms): 18 s (18 k-points) and 30 s (64 k-points) on 16 vCPUs (Intel Xeon).", "r²SCAN single point with band energies, 2 runs (64 atoms, 18 k-points): 46 s (bands at 94 k-points) and 63 s (bands at 60 k-points) on 16 vCPUs (Intel Xeon).", "r²SCAN+SOC single point with band energies (64 atoms, 18 k-points, with a search for the band edges over many further k-points): 42 s on 16 vCPUs (Intel Xeon).", "Together these used 67 vCPU-minutes.", "Of these, the runs added for a study of the band edges with spin–orbit coupling (methods run: r²SCAN, r²SCAN+SOC) used 53 vCPU-minutes.", "A calculation may also rest on runs that weren't added for it."]}}